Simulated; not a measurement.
{"formula": "Cr5Mn6Al", "space_group": "Cmmm", "property": "orbital make-up of the electronic states", "method": {"name": "r²SCAN, with Löwdin's projections of the states", "program": "our DFT code", "known_error": "In our tests on 61 crystals, our DFT code and VASP agreed within 0.05 eV on a centre and 1 point on a share nine times in ten, but another choice of orbitals often changes a share by 10 to 60% of itself, and typically moves a centre by 0.1 eV, or by 0.3 for an early metal's d and 0.7 for a metal's p."}, "notes": ["Our DFT code projects the states on free atoms' orbitals, made orthogonal by Löwdin's method, and our own script averages over energy, so counts and shares are approximate.", "A shell's centre is the mean energy of the middle 80% of its filled states, over all its element's atoms, and its marks are the means around their 10% and 90% points. Its count includes its share of the bonds, so a formally empty shell has one too.", "Energies are from the Fermi level, and states are counted down to −12 eV, or −17 for Cr 3d and Al 3p. A shell may have gaps between its marks, so its centre is a mean and needn't be a level. Weight in a distant band can pull a mark far out, and the centre too.", "Densities of states are of both spins, and are converged to about 5%, except beside narrow peaks and in dips. Those at the Fermi level are averaged over about 0.1 eV, so beside a steep edge they take in its tail.", "The rest of the states lies in shells that aren't named, such as most elements' outer s, or in no orbital, as between the atoms. Most metals' empty p shells aren't projected on, so their neighbours' counts and shares take in part of that weight.", "The remaining notes are on the crystal's structure and ground state.", "r²SCAN puts the magnetic metals Cr, Fe and Co too low in energy beside many of their compounds, so one that has been made can seem unstable, most of all where that element is among its competing phases.", "r²SCAN can give a metal moments that are too large, or that the real one lacks, and can choose the wrong order.", "r²SCAN's large moments on Cr or Mn made several metals' volumes over 5% too large in our tests."], "values": {"filled_shells": {"Cr 3d": {"electrons_per_atom": 5.1, "centre_eV": -2.76, "lower_mark_eV": -4.3, "upper_mark_eV": -1.2}, "Mn 3d": {"electrons_per_atom": 5.5, "centre_eV": -3.61, "lower_mark_eV": -4.8, "upper_mark_eV": -2.0}, "Al 3p": {"electrons_per_atom": 3.0, "centre_eV": -3.5, "lower_mark_eV": -6.2, "upper_mark_eV": -1.0}}, "states_at_the_fermi_level_per_eV_per_atom": 0.6, "mean_states_per_eV_per_atom_in_ranges_from_the_fermi_level": {"−1.5 to 0 eV": 0.44, "−0.3 to 0 eV": 0.48, "0 to 0.3 eV": 0.84, "0 to 1.5 eV": 1.38}, "shares_at_the_fermi_level_percent": {"Cr 3d": 57, "Mn 3d": 21, "Al 3p": 3, "the rest": 19}, "states_at_the_fermi_level_per_eV_per_atom_of_its_element": {"Cr 3d": 0.83, "Mn 3d": 0.25, "Al 3p": 0.25}}, "structure": {"cell": {"a": 4.272, "b": 12.836, "c": 6.214}, "sites": [["Cr", "2a", 0, 0, 0], ["Cr", "4i", 0, 0.3324, 0], ["Cr", "4j", 0, 0.3363, 0.5], ["Mn", "4l", 0, 0.5, 0.2402], ["Mn", "8n", 0, 0.1693, 0.2477], ["Al", "2d", 0, 0, 0.5]], "relaxed_in": "r²SCAN", "starting_structure": "a calculated one from the Alexandria database"}, "ground_state": {"method": "r²SCAN", "program": "our DFT code", "energy_above_hull_meV_per_atom": 18, "magnetic_order": "ferrimagnetic"}, "notes_on_the_results": {"notes": ["Within 1.5 eV of the Fermi level the density of states, per eV and atom and averaged over about 0.1 eV, is highest (1.86) at +0.85 eV. Within 1.5 eV of the Fermi level it is lowest (0.28) at −0.55 eV."]}, "run_times": {"this_property": ["Our DFT code, r²SCAN single point with density of states (12 atoms, 486 k-points, 2,816-point k-mesh for the density of states, spin-polarised): 1.8 min on 16 vCPUs (AMD EPYC)."]}}